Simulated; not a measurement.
{"formula": "LaPtGe", "space_group": "I4_1md", "property": "phonon spectrum", "method": {"name": "harmonic phonons by finite displacements in r²SCAN", "program": "The DFT code for the forces and phonopy 4.13 for the interpolation, with our own scripts for the force constants and sums", "known_error": "In our tests on crystals that r²SCAN makes metals without moments, the entropy at 298 K was typically 2% from the measured one and at worst 13% too low (13 crystals), the highest optical frequency at Γ, without any longitudinal shift, typically 4% and at worst 14% (14), and the zone's boundary wasn't tested."}, "notes": ["The force constants are from frozen waves at 10 distinct wavevectors, on a superlattice that is at least 12 Å across.", "The electrons are smeared by 0.15 eV, which weakens any anomaly that comes from the Fermi surface.", "The sums over the modes are given whether or not the crystal survives to each temperature, and leave out anharmonicity, thermal expansion and the electrons' part.", "The k-points can move a metal's low modes far: in our tests a denser mesh raised one by half in one metal, and made a large imaginary one real in another.", "An instability that the Fermi surface causes between the calculated wavevectors could be missed, as could a weak one to a uniform strain.", "The Debye temperature is that of a Debye spectrum with the same mean frequency, and can lie far from the usual one, which rests on the sound waves.", "The dispersion's lines are in the reciprocal axes of the conventional cell, and run from Γ up to the wave that doubles the primitive cell. A point with * is interpolated, which is least sure for the lowest branches, and can make a real mode imaginary.", "Wavevectors q are in the reciprocal axes of the conventional cell.", "The values leave out spin–orbit coupling."], "structure": {"cell": {"a": 4.289, "c": 15.044}, "sites": [["La", "4a", 0, 0, 0], ["Pt", "4a", 0, 0, 0.4146], ["Ge", "4a", 0, 0, 0.5808]], "relaxed_in": "r²SCAN", "starting_structure": "a calculated one from the Materials Project"}, "values": {"has_imaginary_modes": false, "highest_frequency_cm-1": 231, "optical_frequencies_at_gamma_cm-1": [57, 57, 74, 74, 92, 93, 94, 94, 121, 125, 125, 207, 212, 225, 225], "frequencies_at_zone_boundary_cm-1": {"q = (0, 0, 1)": [36, 36, 38, 38, 68, 68, 85, 85, 94, 94, 95, 95, 125, 125, 205, 205, 225, 225], "q = (1/2, 0, 1/2)": [43, 62, 63, 71, 72, 74, 77, 80, 83, 95, 107, 109, 115, 119, 200, 220, 224, 224], "q = (1/2, 1/2, 0)": [55, 55, 64, 64, 80, 80, 87, 87, 94, 94, 106, 106, 116, 116, 208, 208, 226, 226]}, "dispersion_cm-1": {"(ζ, 0, 0)": {"ζ = 0": [0, 0, 0, 57, 57, 74, 74, 93, 93, 94, 94, 121, 125, 125, 207, 212, 225, 225], "ζ = 1/4*": [33, 40, 58, 63, 68, 76, 78, 86, 90, 90, 93, 115, 120, 122, 207, 215, 224, 224], "ζ = 1/2": [45, 58, 63, 72, 73, 75, 78, 80, 82, 94, 108, 109, 113, 121, 201, 221, 223, 224], "ζ = 3/4*": [47, 48, 49, 56, 67, 73, 83, 88, 89, 93, 102, 106, 119, 121, 201, 213, 224, 225], "ζ = 1": [36, 36, 38, 38, 68, 68, 85, 85, 94, 94, 95, 95, 125, 125, 205, 205, 225, 225]}, "(ζ, ζ, 0)": {"ζ = 0": [0, 0, 0, 57, 57, 74, 74, 93, 93, 94, 94, 121, 125, 125, 207, 212, 225, 225], "ζ = 1/8*": [23, 25, 50, 60, 68, 73, 76, 89, 90, 93, 94, 117, 121, 125, 208, 212, 223, 226], "ζ = 1/4": [44, 45, 64, 69, 72, 75, 83, 88, 92, 95, 97, 111, 114, 120, 208, 213, 220, 229], "ζ = 3/8*": [55, 56, 61, 68, 77, 77, 83, 87, 89, 100, 104, 111, 113, 115, 206, 212, 220, 230], "ζ = 1/2": [55, 55, 64, 64, 80, 80, 87, 87, 94, 94, 106, 106, 116, 116, 208, 208, 226, 226]}, "(0, 0, ζ)": {"ζ = 0": [0, 0, 0, 57, 57, 74, 74, 93, 93, 94, 94, 121, 125, 125, 207, 212, 225, 225], "ζ = 1/4*": [9, 9, 24, 56, 56, 73, 73, 93, 93, 94, 94, 119, 125, 125, 207, 211, 225, 225], "ζ = 1/2": [19, 19, 46, 51, 51, 71, 71, 94, 94, 94, 95, 112, 125, 125, 206, 209, 225, 225], "ζ = 3/4*": [28, 28, 45, 45, 67, 69, 69, 94, 94, 94, 94, 102, 125, 125, 205, 207, 225, 225], "ζ = 1": [36, 36, 38, 38, 68, 68, 85, 85, 94, 94, 95, 95, 125, 125, 205, 205, 225, 225]}}, "density_of_states": {"bin_width_cm-1": 20, "percent_of_modes": [0, 2, 11, 22, 23, 17, 3, 0, 0, 0, 11, 11]}, "mean_frequency_cm-1": 113, "mean_frequency_by_element_cm-1": {"La": 90, "Pt": 87, "Ge": 161}, "debye_temperature_of_the_mean_frequency_K": 216, "widest_gap_cm-1": 74, "branch_groups": [{"branches": 14, "range_cm-1": [0, 125], "kinetic_energy_percent": {"La": 42, "Pt": 39, "Ge": 19}}, {"branches": 4, "range_cm-1": [199, 231], "kinetic_energy_percent": {"Ge": 85, "Pt": 12}}], "zero_point_energy_meV_per_atom": 21.0, "vibrational_free_energy_meV_per_atom": {"50 K": 20, "100 K": 13, "200 K": -16, "298 K": -56, "600 K": -222, "1000 K": -503}, "vibrational_entropy_J_per_K_mol_atoms": {"50 K": 7.7, "100 K": 19.1, "200 K": 34.2, "298 K": 43.7, "600 K": 60.9, "1000 K": 73.6}, "isochoric_heat_capacity_J_per_K_mol_atoms": {"50 K": 12.7, "100 K": 19.7, "200 K": 23.3, "298 K": 24.2, "600 K": 24.8, "1000 K": 24.9}, "isochoric_specific_heat_at_298_K_J_per_g_K": 0.178, "mean_on_site_force_constant_N_per_m": {"La": 72, "Pt": 111, "Ge": 130}, "rms_displacement_along_one_axis_at_298_K_Å": {"La": 0.096, "Pt": 0.094, "Ge": 0.099}, "rms_displacement_along_one_axis_at_0_K_Å": {"La": 0.039, "Pt": 0.035, "Ge": 0.044}, "rms_displacement_by_axis_at_298_K_Å": {"La": {"c": 0.097, "perpendicular to c": 0.096}, "Pt": {"c": 0.091, "perpendicular to c": 0.095}, "Ge": {"c": 0.086, "perpendicular to c": 0.106}}}, "ground_state": {"method": "r²SCAN", "program": "dft", "energy_above_hull_meV_per_atom": 0, "magnetic_order": "none"}, "notes_on_the_results": {"notes": ["The zone's boundary is listed only where a wave doubles the cell. The softest mode there has 62% of its kinetic energy on Pt, 22% on La and 16% on Ge, and moves the atoms mostly perpendicular to c. Pt moves furthest."]}, "run_times": {"this_property": ["r²SCAN single point (6 atoms, 1,024 k-points): 38 s on 4 vCPUs (AMD EPYC).", "r²SCAN single point, 57 runs: from 26 s (6 atoms, 1,024 k-points) to 3.3 min (24 atoms, 256 k-points) on 16 vCPUs (AMD EPYC), summing to 98 min.", "phonopy, phonon spectrum and thermal properties from given force constants (6 atoms): 2 s on 4 vCPUs (AMD EPYC).", "phonopy, phonon density of states from given force constants (6 atoms): 2 s on 4 vCPUs (AMD EPYC).", "phonopy, phonon dispersion from given force constants (6 atoms): 2 s on 4 vCPUs (AMD EPYC).", "Together these used 26 vCPU-hours."]}}